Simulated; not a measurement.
{"step": "RuO(CH2CHCHCH2)* → RuO* + CH2CHCHCH2*", "face": "Ru(10-15)", "about": "Part of a network of reactions for the thermal atomic layer deposition of Ru on itself. The slab was cut from the crystal at rev-vdW-DF2's lattice (a = 2.711, c = 4.276 Å), and is 7.2 Å thick, with its lowest 50% of atoms held. It has narrow (0001) terraces, between steps of both close-packed sorts. In rev-vdW-DF2's tests of this slab with Cl, CO and an adatom, a finer k-mesh than the energies' moved an energy of adsorption by up to 0.01 eV (0.6%), a wider cell (where the site was the same) by 0.01 eV (0.6%), and more held layers by 0.13 eV (7.0%), where the percentages are of those energies' mean size.", "method": "Plane-wave PAW DFT in our DFT code. rev-vdW-DF2 made the structures and vibrations, from starts that learned potentials proposed, and r²SCAN+rVV10, optB88-vdW and RPBE are single points on those structures. optB88-vdW is close kin to rev-vdW-DF2, so their agreement shows little, and RPBE has no dispersion, so it binds large fragments too weakly. A star marks what is adsorbed. Each fragment is alone in its cell on a clean face, where a film that grows is crowded and rough. Energies are electronic, with no zero-point energy unless they say so. The slab is Ru80, with its lowest 40 atoms held, in a cell of 1.35 nm² by 22.5 Å, with a dipole correction. Its k-mesh is 2×2 shifted for structures and 3×3 for energies, which are extrapolated from a Gaussian smearing of 0.2 eV. Each energy had a search for lower electronic states. rev-vdW-DF2's also tested for a magnet, and the other methods have spin only where it found one. Wavenumbers are with the slab held still, so by the reduced mass the stretch of a bond to one of its atoms is too low, by up to about half where that atom is much the lighter. Reactants and products are each at their lowest found, and apart, from runs that aren't among those timed here. Atoms count as bonded within 1.22 times the sum of their covalent radii plus 0.1 Å, and hollows of different stacking aren't told apart.", "search": "The learned potential PET-MAD began 32 scans, and refined the lowest, which it also tried at 24 other places. Another learned potential climbed from 32 copies of the lowest tops. A second search began from a low pose of RuO(CH2CHCHCH2)* that DFT had relaxed, and DFT also tried pulling that apart. DFT tried 3 of the lowest paths, and a lower one may exist. Moves between sites and conformers are taken to be faster than the step. One calculator jumped between all these structures, which is the likely cause of any warning on its trajectory's energy.", "known_errors": ["Against 15 barriers of small molecules on Ru, Rh, Ir and NiAl, derived from measurements (three are those of functionals that match molecular beams, one of them RPBE), the mean absolute error was 0.41 eV (46% of the mean size) in rev-vdW-DF2, 0.50 (55%) in r²SCAN+rVV10, 0.35 (39%) in optB88-vdW and 0.16 (18%) in RPBE. On average rev-vdW-DF2 put the 7 from the gas 0.56 eV (77%) too low, the 5 splittings on the surface 0.29 eV (31%) too low and the 3 recombinations 0.28 eV (22%) too high. In rev-vdW-DF2, 29 differences between them of over 0.2 eV (0.87 on average) were 58% off, and 86% had the right sign. So rev-vdW-DF2 missed our pass mark (0.2 eV and 25%, with differences under 50% off and 85% right in sign). RPBE met it. Trends between faces are barely tested. No measured case had a halogen, a precursor or a large ligand, or was on Mo or a silicide.", "In all 26 whole reactions that were checked against tabulated enthalpies (of metal halides, carbonyls and RuO₄), all four methods put the way from the gaseous precursor to the film too far uphill, by a mean 1.6 to 1.9 eV a molecule (47% to 57% of the mean size). Their spread doesn't show this error, and how it's shared among the steps is unknown.", "A random 162 steps were searched again on PET-MAD alone, about three times as hard and from another seed. In rev-vdW-DF2 its top was over 0.1 eV lower (about 14% of a typical barrier) in 24, and that much higher in 11. Only 10 of the lower ones were converged saddles that lead to the products, and those were at most 0.5 eV lower.", "As a test of the program alone, VASP made r²SCAN+rVV10 single points on the same structures for 1099 steps of smaller fragments without spin. Its barriers differed from our DFT code's by a mean 0.004 eV (0.6% of their mean size), and by at most 0.03."], "outcome": "The top is a saddle that was converged on DFT's forces, with a negative curvature along its mode. DFT relaxations from its two sides gave the structures before and after it. Those could stop at 0.05 eV/Å, so either may be a shelf and no true minimum. The Ru–C distance is already 2.66 Å in the minimum before this saddle, as such a bond is stretched in the reactant too.", "top_above_the_reactants_eV": {"rev-vdW-DF2": 0.25, "r²SCAN+rVV10": 0.32, "optB88-vdW": 0.19, "RPBE": 0.21, "range": "0.13 eV, 54% of their mean size (0.13 eV without RPBE)"}, "reaction_energy_eV": {"rev-vdW-DF2": -0.62, "r²SCAN+rVV10": -0.61, "optB88-vdW": -0.61, "RPBE": -0.66, "range": "0.05 eV, 8% of their mean size (0.01 eV without RPBE)", "signs": "agree"}, "rates": {"about": "By transition-state theory, at kT/h over the highest in free energy of the top and the two sides, with no tunnelling, diffusion or count of equivalent paths. Where two fragments meet, a constant is per site, and is to be multiplied by both coverages. The adsorbate's atoms vibrate harmonically on a rigid slab, with imaginary modes and those under 50 cm⁻¹ raised to that, which understates the entropy of what is loosely bound.", "°C": [200, 300, 400], "forward": {"rev-vdW-DF2_zero_point_change_to_the_top_eV": -0.02, "rev-vdW-DF2_prefactor_over_the_top_at_300_°C_per_s": "3.1e+12", "log10_rate_constant_per_s": {"rev-vdW-DF2": [9.9, 10.4, 10.7], "r²SCAN+rVV10": [9.2, 9.8, 10.2], "optB88-vdW": [10.6, 10.9, 11.2], "RPBE": [10.4, 10.8, 11.1], "range": [1.4, 1.1, 1.0], "range_without_RPBE": [1.4, 1.1, 1.0]}}, "backward": {"rev-vdW-DF2_zero_point_change_to_the_top_eV": -0.02, "rev-vdW-DF2_prefactor_over_the_top_at_300_°C_per_s": "5.3e+12", "log10_rate_constant_per_s": {"rev-vdW-DF2": [3.6, 5.2, 6.4], "r²SCAN+rVV10": [3.0, 4.7, 5.9], "optB88-vdW": [4.4, 5.9, 6.9], "RPBE": [3.7, 5.3, 6.4], "range": [1.4, 1.2, 1.0], "range_without_RPBE": [1.4, 1.2, 1.0]}}}, "in_rev-vdW-DF2": {"apart": {"RuO(CH2CHCHCH2)*": "Ru to 5 Ru; C to 2 Ru (×2); C to 1 Ru (×2); O to 1 Ru", "RuO*": "Ru to 5 Ru; O to 2 Ru", "CH2CHCHCH2*": "C to 1 Ru (×2); C to 2 Ru (×2)"}, "along_the_path": {"before": {"eV_against_the_top_on_the_structures_mesh": -0.25, "parting_Ru1–C9_Å": 2.66, "bonded": "Ru to 5 Ru; C to 2 Ru (×2); C to 1 Ru (×2); O to 1 Ru"}, "top": {"eV_against_the_top_on_the_structures_mesh": 0.0, "parting_Ru1–C9_Å": 3.27, "bonded": "Ru to 5 Ru; C to 1 Ru (×4); O to 1 Ru"}, "after": {"eV_against_the_top_on_the_structures_mesh": -0.27, "parting_Ru1–C9_Å": 3.73, "bonded": "Ru to 5 Ru; C to 1 Ru (×2); C to 2 Ru (×2); O to 1 Ru"}}, "at_the_top": {"bonds_to_the_slab_Å": {"Ru1–Ru(s)": [2.45, 2.46, 2.61, 2.62, 2.62], "C2–Ru(s)": [2.16], "C5–Ru(s)": [2.22], "C7–Ru(s)": [2.22], "C9–Ru(s)": [2.21], "O12–Ru(s)": [2.04]}, "own_bonds_Å": {"C2–C5": 1.46, "C5–C7": 1.42, "C7–C9": 1.46, "Ru1–O12": 1.84}, "bader_charge_e": -0.77, "bader_charges_e": {"Ru1": 0.39, "C2": -0.18, "C5": -0.11, "C7": -0.11, "C9": -0.16, "O12": -0.82}, "work_function_eV": {"clean": 4.87, "with_it": 4.68}, "d_band_centre_of_the_bonded_atoms_when_clean_eV": -1.41, "largest_move_of_a_slab_atom_Å": 0.17, "wavenumbers_cm-1": "72i 68 106 116 160 167 200 280 307 329 356 431 444 455 589 614 652 786 856 886 903 933 1010 1096 1153 1211 1273 1378 1388 1451 2938 2945 3005 3018 3023 3036", "structure_Å": "Ru1 0.00 0.00 0.49; C2 1.00 6.20 1.90; H3 1.87 6.56 2.47; H4 0.08 6.76 2.13; C5 0.84 4.76 1.84; H6 -0.19 4.38 1.75; C7 1.88 3.80 2.05; H8 2.86 4.16 2.37; C9 1.64 2.36 2.04; H10 0.62 2.07 2.32; H11 2.40 1.77 2.58; O12 -1.64 -0.17 1.30; Ru(s) 0.13 -1.43 -1.50; Ru(s) -0.17 1.46 -1.49; Ru(s) -2.36 -0.24 -0.61; Ru(s) 2.30 -1.07 -0.11; Ru(s) 1.99 1.62 -0.02; Ru(s) 1.51 6.96 -0.07; Ru(s) 1.77 4.29 -0.12"}}, "run_times": ["a search for a fragment's poses with the learned potential PET-MAD (92 atoms): 924 s on 16 vCPUs (AMD EPYC).", "a search for a step's saddles with the learned potential PET-MAD, 2 runs (92 atoms): 1,536 to 1,688 s each on 16 vCPUs (AMD EPYC).", "rev-vdW-DF2 search for a saddle and its ends in our DFT code, with the learned potential PET-MAD choosing the steps, 5 runs (92 atoms): 661 to 3,180 s each on 16 vCPUs (AMD EPYC, Intel Xeon).", "rev-vdW-DF2 relaxation of a slab in our DFT code (80 atoms): 45 s on 16 vCPUs (AMD EPYC).", "rev-vdW-DF2 single point on a slab in our DFT code, with a search for lower electronic states, 3 runs (80 to 92 atoms): 29 to 946 s each on 16 vCPUs (AMD EPYC, Intel Xeon).", "r²SCAN+rVV10 single point on a slab in our DFT code, with a search for lower electronic states, 2 runs (80 to 92 atoms): 156 to 680 s each on 16 vCPUs (AMD EPYC, Intel Xeon).", "optB88-vdW single point on a slab in our DFT code, with a search for lower electronic states, 2 runs (80 to 92 atoms): 54 to 156 s each on 16 vCPUs (AMD EPYC, Intel Xeon).", "RPBE single point on a slab in our DFT code, with a search for lower electronic states, 2 runs (80 to 92 atoms): 37 to 189 s each on 16 vCPUs (AMD EPYC, Intel Xeon).", "searches for saddles and their ends with a learned potential, and not DFT (92 atoms): 20 s on one shared H100.", "rev-vdW-DF2 relaxation of a held top in our DFT code, with the learned potential PET-MAD choosing the steps (92 atoms): 163 s on 16 vCPUs (Intel Xeon).", "rev-vdW-DF2 force constants of an adsorbate by finite differences in our DFT code, 2 runs (92 atoms): 2,498 to 2,864 s each on 16 vCPUs (Intel Xeon)."]}